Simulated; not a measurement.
{"material": "amorphous SiO₂/largely crystalline HfO₂ with an oxide layer of U, at 10.9×10¹⁴ cations/cm²", "family": "thinner and thicker dipole layers between amorphous silica and largely crystalline hafnia", "design": {"dopant": "U", "codopant": null, "share": 50, "cations": 12}, "added_cations_1e14_per_cm2": {"U": 10.88}, "method": "Learned potentials made this structure. NEP89 quenched the two films, and PET-MAD relaxed them, and then, with every mass set to 25 u, melted the middle of the stack at 5000 K, held it at 3200 K for 4.5 ps, cooled it to 1400 K in 9 ps and then to 100 K, and relaxed it. r²SCAN at 500 eV (PAW, Γ point, dipole correction) then relaxed it for up to 12 steps, towards 0.12 eV/Å. Atoms tagged 0 stayed where the potentials put them, and those tagged 2 moved as one body. The undoped stacks' and crystalline oxides' values were calculated beforehand in the DFT code, with the same PAW files. A threshold shift is the vacuum step of a blank, which is the same stack with a layer of HfO₂, less this stack's. The blank's layer has as many cations as this one. What HSE06 adds to the blank is taken from a blank with eight. No cell was tested for whether bonds still join the silica to the hafnia.", "check_against_measurements": "At this dose the method failed its check. With La, Al and Y, mean shifts from the blank were 0.37 V off, where predicting no shift gives 0.29, though the three came out in the measured order. From the stack with no layer, which wasn't the check's zero, they were 0.20 V off. The measured values were interpolated or scaled from other doses, and the other elements and quantities are unchecked at this one. No measured shift was compared for U.", "limits": "There is no silicon channel, gate metal or fixed charge, and the layer was put at the interface by hand. The potentials have no explicit long-range electrostatics. PET-MAD's energies favour large dipoles more than r²SCAN's do, so it probably exaggerates differences between layers. The slab's free faces can set its gap. The melt's height is fixed by an assumed volume for each oxide, which the added thickness mostly repeats.", "note": "This is one small glass. Its step scatters from glass to glass by 0.6 to 1.2 V, depending on the layer, so only the mean of many is a prediction. A state's shares are as the DFT code divides it among the atoms, and another division would give other shares.", "zero_of_the_shifts": "The blank only adds HfO₂ to HfO₂, which should shift nothing, yet its vacuum step lies 0.41 ± 0.05 V from that of the stack with no layer, for an unknown cause. So the zero of these shifts is unsure by about that much, and those from the blank were mostly more negative than the measured ones. This layer's mean shift is negative from the blank and positive from the stack with no layer, so the calculation doesn't show which way it moves a threshold.", "threshold_shift_of_all_cells_V": {"mean": -0.301, "standard_error": 0.068, "cells": 117, "mean_from_the_stack_with_no_layer": 0.096}, "r2SCAN": {"vacuum_step_hafnia_less_silica_eV": -0.865, "slab_gap_eV": 1.069, "highest_filled_state_shares": {"Si": 0.0, "O": 0.89, "Hf": 0.03, "U": 0.09}, "lowest_empty_state_shares": {"Si": 0.0, "O": 0.1, "Hf": 0.0, "U": 0.89}, "threshold_shift_V": -0.588, "largest_force_left_eV_per_angstrom": 0.104, "dopants": {"U": {"effective_coordination_number": 4.43, "oxygen_bond_angstrom": 2.013, "share_of_its_oxygens_on_Si": 0.33, "share_of_its_oxygens_on_Hf": 0.46}}, "Si_O_Si_bridges": 38, "oxygens_on_one_Si": 20, "O_O_bonds": 0}, "structure_from_the_learned_potentials": {"cell_angstrom": [10.5, 10.5, 33.0], "elements": "Si O Si O O O O O O Si O O Si O O O Si O O O Si O O O Si O O O O O Si O Si Si Si Si Si Si O O O O O Si Si O O O Si O O Si O Si Si O O Si O Si O O O O Si O O O O O Si O O O O Hf O O O O Hf O O Hf O Hf Hf O O O O O Hf O Hf O Hf O Hf Hf Hf O Hf O Hf O Hf O Hf O O Hf O O Hf O Hf O O O O O O Hf Hf Hf Hf O O O O Hf O O O O O O O O O Hf O O U O U O U O O U O O O O O O U U O O O O O O O U O U O O U O O O U O U O O U O O O O O O O O O O", "tags": "110101100111101110000000111110101111000111001001001010011001101110010001122221121222121211112112111212122211222112112211121112211222222211112212111111111111111111111111111111111111111111111111", "positions_angstrom": [[3.576, 4.381, 15.616], [2.741, 0.249, 16.75], [9.562, 9.841, 6.625], [0.127, 8.712, 12.368], [8.583, 8.67, 6.017], [5.229, 7.988, 14.208], [0.351, 6.372, 13.833], [3.155, 3.699, 8.181], [9.185, 4.072, 5.921], [3.921, 5.356, 11.55], [0.722, 0.097, 9.432], [9.27, 8.529, 10.044], [7.787, 7.878, 9.831], [2.905, 9.26, 7.913], [3.192, 10.272, 10.264], [6.776, 2.889, 10.568], [2.049, 9.626, 9.343], [1.441, 1.63, 7.616], [7.373, 2.01, 6.1], [2.531, 6.176, 7.63], [7.741, 3.559, 6.552], [5.068, 5.57, 7.91], [2.299, 7.861, 5.69], [6.284, 1.317, 8.372], [1.133, 1.174, 12.973], [1.038, 2.677, 9.819], [4.021, 9.713, 12.684], [4.659, 3.925, 11.715], [8.95, 1.661, 9.73], [8.574, 0.166, 7.642], [5.664, 2.656, 11.708], [7.752, 3.458, 8.207], [3.654, 0.419, 11.659], [7.473, 2.265, 9.27], [9.107, 7.785, 17.785], [0.024, 1.397, 10.154], [7.122, 0.737, 7.115], [2.515, 6.272, 6.013], [0.587, 4.054, 7.636], [10.49, 6.441, 11.104], [8.51, 1.956, 14.721], [3.429, 5.519, 10.025], [2.121, 0.061, 5.712], [1.067, 1.28, 6.047], [9.848, 2.913, 14.772], [4.037, 5.784, 5.536], [10.129, 0.573, 5.713], [1.469, 8.268, 10.02], [3.575, 5.255, 8.465], [0.416, 9.106, 7.137], [6.933, 5.093, 13.139], [7.108, 8.424, 6.716], [5.864, 7.48, 21.82], [5.492, 5.781, 6.35], [1.964, 9.177, 6.587], [8.429, 7.279, 13.125], [4.951, 1.283, 11.295], [1.657, 3.068, 8.352], [7.347, 8.009, 8.276], [1.97, 6.138, 13.805], [7.748, 6.431, 10.531], [6.373, 9.893, 6.557], [9.105, 4.275, 14.253], [2.464, 7.683, 13.99], [0.102, 8.031, 10.869], [0.985, 2.749, 5.338], [1.237, 5.369, 5.465], [0.073, 1.04, 11.743], [6.233, 7.219, 6.084], [6.572, 4.59, 6.024], [0.334, 4.105, 6.035], [1.475, 10.405, 13.955], [6.562, 5.881, 19.05], [2.147, 8.381, 25.841], [0.384, 3.448, 27.656], [3.896, 7.268, 26.128], [5.642, 5.861, 25.642], [0.234, 1.96, 24.059], [3.738, 8.257, 16.443], [7.4, 0.641, 27.593], [5.631, 1.063, 23.433], [3.892, 3.452, 27.655], [0.391, 0.639, 27.599], [3.89, 2.017, 26.13], [1.12, 8.839, 16.022], [0.396, 7.265, 26.135], [8.89, 5.963, 23.479], [7.388, 3.451, 27.652], [7.366, 4.586, 23.64], [8.084, 1.712, 18.78], [6.156, 1.954, 21.799], [4.053, 4.417, 23.918], [9.138, 4.6, 27.23], [7.216, 9.974, 23.393], [5.848, 8.529, 23.5], [2.134, 0.604, 25.645], [9.243, 0.462, 23.555], [3.051, 2.224, 18.596], [7.208, 7.436, 20.186], [2.138, 4.6, 27.23], [2.331, 0.079, 23.395], [5.64, 3.132, 25.835], [1.316, 9.775, 17.825], [3.889, 5.892, 27.596], [0.386, 2.014, 26.128], [3.902, 8.7, 27.656], [0.677, 2.838, 22.266], [7.337, 7.207, 24.05], [5.641, 4.602, 27.224], [7.396, 8.7, 27.654], [5.647, 8.384, 25.833], [9.859, 5.264, 20.39], [8.48, 6.567, 21.55], [9.139, 5.86, 25.649], [7.03, 0.618, 14.777], [4.885, 6.637, 11.832], [9.149, 9.853, 27.225], [9.15, 8.382, 25.841], [2.437, 8.473, 22.267], [4.748, 4.335, 14.518], [1.536, 4.723, 17.951], [0.401, 8.697, 27.662], [1.956, 1.322, 21.992], [3.581, 7.996, 20.468], [7.701, 3.116, 22.237], [7.391, 2.017, 26.124], [5.649, 9.85, 27.225], [2.333, 9.015, 19.31], [4.455, 9.91, 23.0], [5.644, 0.608, 25.642], [7.387, 5.893, 27.602], [7.396, 7.268, 26.129], [3.893, 0.641, 27.598], [2.137, 3.128, 25.844], [9.145, 0.607, 25.638], [2.132, 5.856, 25.646], [9.82, 9.233, 18.132], [6.821, 9.947, 13.175], [3.535, 6.193, 21.606], [0.384, 9.911, 23.488], [0.39, 5.889, 27.607], [2.148, 9.85, 27.23], [3.808, 1.628, 24.045], [9.138, 3.135, 25.836], [5.322, 5.419, 23.103], [9.275, 1.751, 21.985], [1.959, 6.488, 22.869], [5.739, 3.192, 18.46], [1.001, 3.034, 18.122], [9.382, 7.378, 16.262], [0.194, 6.936, 23.938], [4.345, 1.646, 17.227], [7.502, 0.006, 16.664], [3.542, 6.596, 18.975], [6.651, 8.746, 10.696], [8.98, 9.77, 14.653], [3.129, 2.853, 16.032], [4.872, 0.142, 15.257], [6.814, 3.889, 14.656], [10.154, 8.321, 14.402], [0.815, 6.396, 21.179], [9.365, 4.306, 18.384], [9.269, 6.819, 19.086], [7.748, 9.511, 20.349], [6.136, 2.265, 15.84], [4.188, 4.998, 16.957], [0.565, 2.426, 13.823], [5.922, 8.288, 12.526], [10.455, 2.952, 16.262], [4.958, 6.806, 17.716], [6.115, 6.895, 16.367], [6.346, 2.366, 13.172], [7.637, 10.325, 18.581], [5.917, 4.58, 21.548], [7.525, 8.222, 18.115], [5.325, 8.312, 19.491], [7.479, 3.864, 18.479], [9.307, 4.008, 11.486], [8.919, 5.589, 12.22], [7.356, 4.553, 16.44], [0.57, 3.566, 20.308], [3.239, 9.381, 14.941], [2.596, 5.47, 12.484], [2.299, 5.199, 15.073], [2.59, 1.465, 12.302], [8.13, 3.992, 20.454], [1.656, 4.532, 22.97], [9.641, 4.394, 22.424], [0.566, 1.165, 18.33], [4.167, 7.212, 24.015], [5.38, 0.439, 18.288], [7.488, 1.932, 24.033]]}, "structure_after_r2SCAN": {"cell_angstrom": [10.5, 10.5, 33.0], "elements": "Si O Si O O O O O O Si O O Si O O O Si O O O Si O O O Si O O O O O Si O Si Si Si Si Si Si O O O O O Si Si O O O Si O O Si O Si Si O O Si O Si O O O O Si O O O O O Si O O O O Hf O O O O Hf O O Hf O Hf Hf O O O O O Hf O Hf O Hf O Hf Hf Hf O Hf O Hf O Hf O Hf O O Hf O O Hf O Hf O O O O O O Hf Hf Hf Hf O O O O Hf O O O O O O O O O Hf O O U O U O U O O U O O O O O O U U O O O O O O O U O U O O U O O O U O U O O U O O O O O O O O O O", "tags": "110101100111101110000000111110101111000111001001001010011001101110010001122221121222121211112112111212122211222112112211121112211222222211112212111111111111111111111111111111111111111111111111", "positions_angstrom": [[3.616, 4.469, 15.547], [2.651, 0.311, 16.653], [9.562, 9.841, 6.625], [0.139, 8.747, 12.32], [8.583, 8.67, 6.017], [5.274, 8.1, 14.186], [0.355, 6.407, 13.789], [3.155, 3.699, 8.181], [9.185, 4.072, 5.921], [3.95, 5.405, 11.54], [0.715, 0.107, 9.431], [9.292, 8.554, 10.006], [7.809, 7.907, 9.814], [2.905, 9.26, 7.913], [3.196, 10.328, 10.235], [6.802, 2.91, 10.575], [2.059, 9.659, 9.326], [1.441, 1.63, 7.616], [7.373, 2.01, 6.1], [2.531, 6.176, 7.63], [7.741, 3.559, 6.552], [5.068, 5.57, 7.91], [2.299, 7.861, 5.69], [6.284, 1.317, 8.372], [1.137, 1.275, 12.914], [1.031, 2.688, 9.817], [4.019, 9.794, 12.676], [4.675, 3.969, 11.713], [8.941, 1.658, 9.72], [8.574, 0.166, 7.642], [5.673, 2.698, 11.698], [7.752, 3.458, 8.207], [3.658, 0.482, 11.62], [7.467, 2.267, 9.265], [8.996, 7.842, 17.703], [0.012, 1.413, 10.133], [7.122, 0.737, 7.115], [2.515, 6.272, 6.013], [0.587, 4.054, 7.636], [10.523, 6.465, 11.043], [8.542, 1.999, 14.645], [3.446, 5.549, 10.02], [2.121, 0.061, 5.712], [1.067, 1.28, 6.047], [9.859, 2.968, 14.709], [4.037, 5.784, 5.536], [10.129, 0.573, 5.713], [1.506, 8.298, 10.009], [3.575, 5.255, 8.465], [0.416, 9.106, 7.137], [6.967, 5.09, 12.992], [7.108, 8.424, 6.716], [5.714, 7.509, 21.716], [5.492, 5.781, 6.35], [1.964, 9.177, 6.587], [8.43, 7.358, 13.12], [4.956, 1.336, 11.262], [1.657, 3.068, 8.352], [7.347, 8.009, 8.276], [1.988, 6.209, 13.769], [7.783, 6.455, 10.508], [6.373, 9.893, 6.557], [9.121, 4.348, 14.215], [2.456, 7.76, 13.937], [0.127, 8.064, 10.824], [0.985, 2.749, 5.338], [1.237, 5.369, 5.465], [0.056, 1.077, 11.728], [6.233, 7.219, 6.084], [6.572, 4.59, 6.024], [0.334, 4.105, 6.035], [1.466, 10.508, 13.923], [6.417, 5.926, 18.989], [1.975, 8.388, 25.724], [0.212, 3.454, 27.54], [3.724, 7.274, 26.011], [5.47, 5.867, 25.525], [0.05, 1.981, 23.945], [3.685, 8.372, 16.341], [7.228, 0.647, 27.476], [5.465, 1.066, 23.283], [3.72, 3.458, 27.538], [0.218, 0.645, 27.482], [3.718, 2.023, 26.013], [1.071, 8.897, 15.977], [0.224, 7.271, 26.018], [8.761, 5.962, 23.387], [7.216, 3.457, 27.535], [7.226, 4.599, 23.558], [8.052, 1.741, 18.607], [6.092, 1.798, 21.61], [3.817, 4.512, 23.74], [8.966, 4.607, 27.113], [7.072, 9.98, 23.328], [5.682, 8.569, 23.412], [1.962, 0.61, 25.528], [9.06, 0.467, 23.447], [3.004, 2.388, 18.381], [7.074, 7.482, 20.117], [1.966, 4.606, 27.113], [2.148, 0.06, 23.276], [5.468, 3.138, 25.718], [1.206, 9.862, 17.798], [3.716, 5.898, 27.479], [0.214, 2.02, 26.011], [3.73, 8.706, 27.539], [0.482, 2.8, 22.166], [7.148, 7.174, 23.912], [5.469, 4.608, 27.107], [7.224, 8.707, 27.537], [5.474, 8.39, 25.716], [9.717, 5.323, 20.315], [8.334, 6.586, 21.452], [8.967, 5.867, 25.532], [6.979, 0.745, 14.701], [4.907, 6.687, 11.836], [8.977, 9.859, 27.108], [8.977, 8.388, 25.724], [2.258, 8.486, 22.199], [4.833, 4.612, 14.502], [1.361, 4.811, 17.939], [0.229, 8.703, 27.545], [1.745, 1.283, 21.86], [3.453, 8.082, 20.463], [7.507, 3.11, 22.112], [7.219, 2.023, 26.007], [5.477, 9.856, 27.108], [2.243, 9.129, 19.254], [4.31, 9.906, 22.796], [5.471, 0.614, 25.525], [7.215, 5.899, 27.485], [7.224, 7.274, 26.012], [3.72, 0.647, 27.481], [1.965, 3.135, 25.728], [8.972, 0.613, 25.521], [1.96, 5.862, 25.529], [9.718, 9.285, 18.058], [6.816, 10.045, 13.125], [3.394, 6.234, 21.535], [0.192, 9.929, 23.39], [0.218, 5.896, 27.49], [1.975, 9.856, 27.113], [3.643, 1.614, 23.899], [8.966, 3.141, 25.719], [5.246, 5.454, 23.11], [9.108, 1.755, 21.861], [1.853, 6.432, 22.815], [5.654, 3.189, 18.444], [0.88, 3.108, 18.118], [9.282, 7.444, 16.175], [0.068, 6.919, 23.819], [4.309, 1.719, 17.08], [7.421, 0.044, 16.558], [3.334, 6.696, 18.949], [6.689, 8.781, 10.696], [9.02, 9.813, 14.584], [3.249, 2.877, 15.732], [4.865, 0.332, 15.258], [6.858, 4.028, 14.606], [10.124, 8.346, 14.346], [0.694, 6.386, 21.096], [9.255, 4.348, 18.297], [9.142, 6.865, 18.989], [7.597, 9.573, 20.246], [6.238, 2.462, 15.85], [4.092, 4.97, 16.987], [0.595, 2.536, 13.759], [5.959, 8.349, 12.513], [10.455, 3.009, 16.199], [4.773, 6.858, 17.707], [5.913, 6.908, 16.346], [6.305, 2.402, 13.189], [7.498, 10.385, 18.488], [5.65, 4.336, 21.644], [7.407, 8.284, 18.02], [5.187, 8.347, 19.392], [7.366, 3.905, 18.348], [9.33, 4.026, 11.456], [8.968, 5.625, 12.162], [7.378, 4.768, 16.375], [0.395, 3.583, 20.205], [3.146, 9.506, 14.9], [2.621, 5.515, 12.47], [2.327, 5.304, 15.054], [2.592, 1.536, 12.244], [7.912, 4.061, 20.32], [1.461, 4.5, 22.838], [9.446, 4.392, 22.294], [0.502, 1.221, 18.329], [4.02, 7.262, 23.914], [5.253, 0.472, 18.18], [7.288, 1.971, 23.903]]}, "run_times": ["melt and quench of 2 cells with the learned potential PET-MAD, 64 runs (192 atoms): 3,184 to 7,906 s each on 4 vCPUs (AMD EPYC, Intel Xeon).", "r²SCAN relaxation, 128 runs (192 atoms): 1,016 to 10,690 s each on 16 vCPUs (AMD EPYC, Intel Xeon).", "HSE06 single point, 4 runs (192 atoms): 844 to 1,442 s each on 16 vCPUs (AMD EPYC)."]}